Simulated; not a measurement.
{"defect": "Ga in place of Al", "place": "3.3 Å into the amorphous Al₂SiO₅ from interface 2, the N face, (000-1), of GaN under Al₂SiO₅", "stack": "Al₂SiO₅ on GaN(0001)", "series": ["Ga on the Al site of amorphous Al₂SiO₅ in a stack of Al₂SiO₅ on GaN(0001), by its depth at interface 2, the N face, (000-1), of GaN under Al₂SiO₅"], "model": "The clean cell has 275 atoms and is 11.5 × 11.5 Å in the plane. It repeats 13 Å of GaN and 11 Å of amorphous Al₂SiO₅, with no vacuum. The cell is a periodic stack of 13 Å of GaN(0001), at its own r²SCAN lattice in the plane, and 11 Å of amorphous Al₂SiO₅, of about 2.8 g/cm³. The channel's two faces have 14 Ga–O, 7 N–Al, 5 N–Si, 3 N–H and 1 Ga–H bonds. The film has just enough oxygen to close every shell. The learned potentials NEP89 and PET-MAD melted the film and cooled it over about 110 ps, with restraints that kept the faces' chosen bonds, the layers and a small dipole, and kept it from crystallising. It was chosen from several such quenches for a clean gap and a weak field in the channel, in r²SCAN. r²SCAN made and undid 12 defects in it, to let it settle, and relaxed its atoms and its period. A real interface has many local structures, and this is only one model.", "method": "Plane-wave PAW DFT in our DFT code, with waves that fade out about a cutoff of 510 eV and end at 561, the one k-point (¼, ¼, ¼) and 0.01 eV of Gaussian smearing. The meta-GGA r²SCAN and the screened hybrid HSE06 each relaxed all the atoms, at a fixed lattice. The learned potential PET-MAD, which knows no charge, relaxed 40 starts near this site and proposed 6 forms. Rough neutral single points, and then the relaxed states' orbitals, suggested which charges could be stable with the Fermi level between about -0.9 and 4.8 eV on HSE06's scale below. No charge past ±4 was tried, nor past ±2 in a cell that differs from the clean one only by an O atom or an added H. r²SCAN relaxed the likeliest forms, and some that were built by rule, with the charge 0 or −1. In each charge that it held, it also relaxed any new form among the lowest two that another learned potential found from those forms and 32 or more distortions. That search had two rounds, whose starts and forms are counted together, repeats included. The second had more and other distortions, and handed up to twice as many forms to r²SCAN. HSE06 relaxed the lowest of them and further starts, with the charge 0 or −1. Each charge's lowest state was then solved again, in every functional, with a free spin and a search for lower electronic states. A charge counts only if it stays at the defect. Its periodic images are removed by this study's own solution of Komsa and Pasquarello's model, with a Gaussian charge and a fitted dipole between layers of calculated permittivity, lined up at the far atoms. As a check, HSE06 relaxed each state again in a cell of twice the area, without that search. A layer's band edges are calculated apart, in the same functional on a k-mesh, and lined up by the potential at its inner atoms. They are the bulk material's, and lack a thin layer's confinement, though a monolayer's are those of the lone sheet. A crystal's have r²SCAN's shift from spin–orbit coupling, which nothing else has, and a glass's lie in the tails of its bands. No energy has vibrations or temperature.", "known_errors": "Against 10 measured levels of dangling bonds at Si and SiC under SiO₂, HSE06 was 0.58 eV off on average (28% of the gap). That failed our check, as it did no better between like cases than predicting no change. On Si its +1/0 levels were on average 0.31 eV too low (28%), and its 0/−1 levels 0.13 eV too high (12%). On SiC those of a C adatom over a second-layer C, which may not be the measured centre, were 2.01 eV too high (62%). On the hollow site, which was tried afterwards, its +1/0 level was 0.43 eV too low (13%), and its 0/−1 level 0.92 eV too high (28%). Against 46 measured levels of main-group defects in bulk crystals, placed in the middle of such stacks' channels, HSE06 gave a value for 43, and was 0.13 eV off on average (7% of the gap). That missed our marks, but beat predicting no change between like cases. Against 24 measured levels of transition metals placed likewise, HSE06 was 0.18 eV off on average (13% of the gap). That passed our check. Against 9 measured levels in insulators, which are less surely assigned, HSE06 gave a value for 7, and was 0.54 eV off on average (8% of the insulator's calculated gap), mostly too low. That missed our marks, but beat predicting no change between like cases. Against 36 measured valence offsets at insulators, HSE06 was 0.73 eV off on average (36% of their size), mostly too low. That missed our marks, but beat predicting no change between like cases. HSE06's isotropic hyperfine couplings were a median of 22% from 9 measured ones. That missed our marks, but beat predicting no change between like cases. A 4×4 k-mesh moved r²SCAN's formation energies of seven defects by up to 0.03 eV (about 1%) in a stack on Si that is 12 Å wide, and a Si vacancy's by 0.18 eV (about 5%) in one of 11 Å. The search for forms had one round unless the method says two, and it can miss a lower one, above all in a glass. After one round, a harder search put some charge over 0.1 eV lower in r²SCAN in 18 of 70 random defects, by 0.55 eV on average (19% of those formation energies) and up to 1.3. After two, a third round did so in 8 of 50 others, by 0.47 eV on average (23% of those formation energies) and up to 1.0. A state with fewer than two unpaired electrons had our DFT code's light search for lower electronic states, and its standard one lowered none of 180 such states. In 139 defects, VASP's r²SCAN levels on the same structures differed by 0.02 eV on average (0.8% of the first layer's HSE06 gap).", "notes": ["None of the other charges that were tried gave HSE06 a deep level in that range. This cell can't show a shallow level.", "The defect may have further levels in its own layer's wider gap, since a charge whose orbital lies in the bands of GaN can't be kept on it here."], "conventions": "Edges, levels and orbitals count from each functional's own valence edge of GaN, where that layer comes nearest to the defect. A formation energy has the Fermi level there, and exchanges atoms with α-Ga and fcc Al. A solid element has its r²SCAN structure, a dense k-mesh, and no spin unless it's Cr, Mn, Fe, Co or Ni. A hybrid's energy for a metal is a doubtful zero, as the program often warned there of an unstable state, and its search lowered Co and Ni by 0.1 to 0.3 eV an atom. Atoms keep their numbers in the clean stack. The near atoms' places count from the defect's centre, with z across the layers. Each is at its periodic image nearest that, so a bond may cross the cell's edge. An IAO charge is an atom's charge in our DFT code's intrinsic atomic orbitals.", "the_site_in_the_clean_stack_in_HSE06": {"atoms": [{"atom": "Al230", "bonds_angstrom": ["O 1.746", "O 1.804", "O 1.819", "O 1.882", "O 1.971"], "iao_charge": 1.33}]}, "band_edges_eV": {"HSE06": {"GaN": {"valence": 0.0, "conduction": 3.21}, "amorphous Al₂SiO₅": {"valence": -0.9, "conduction": 4.82}}, "HISS": {"GaN": {"valence": 0.0, "conduction": 4.06}, "amorphous Al₂SiO₅": {"valence": -1.15, "conduction": 5.61}}, "TASK": {"GaN": {"valence": 0.0, "conduction": 3.11}, "amorphous Al₂SiO₅": {"valence": -0.72, "conduction": 5.8}}, "r²SCAN": {"GaN": {"valence": 0.0, "conduction": 2.36}, "amorphous Al₂SiO₅": {"valence": -0.66, "conduction": 3.96}}, "G₀W₀ from HSE06, in the bulk crystal, on HSE06's scale, with no like correction to the defect's levels": {"known_error": "G₀W₀'s edges aren't shown to be better than the hybrids'. It has no vertex terms or vibrations, its gap of Si is 1.41 eV, or 26% over the 1.12 measured at room temperature, and a start from r²SCAN made seven crystals' gaps 6 to 15% narrower.", "GaN": {"valence": -0.8, "conduction": 3.11}}}, "lowest held charges as the Fermi level rises through the gap of GaN": {"HSE06": ["0"], "HISS": ["0"], "TASK": ["0"], "r²SCAN": ["0"]}, "charge_states": [{"charge": "0", "formation_energy_eV": {"HSE06": 3.06, "HISS": 3.18, "r²SCAN": 3.13}, "in_HSE06": {"net_spin_moment_mu_B": 0, "atoms": [{"atom": "Ga276", "bonds_angstrom": {"O274": 1.811, "O233": 1.858, "O251": 1.891, "O266": 1.924, "O191": 2.083}, "iao_charge": 1.17}], "new_bonds_angstrom": {"O191–Ga276": 2.08, "O233–Ga276": 1.86, "O251–Ga276": 1.89, "O266–Ga276": 1.92, "O274–Ga276": 1.81}, "largest_move_of_a_host_atom_angstrom": {"within 5 Å": 0.12, "beyond": 0.04}, "included_correction_for_periodic_images_eV": 0.0, "near_atoms_angstrom": {"Ga276": [0.0, 0.0, 0.0], "O274": [-1.38, 1.12, 0.35], "O233": [-0.45, -1.68, 0.66], "O251": [1.69, 0.84, 0.14], "O266": [0.3, -0.1, -1.9], "O191": [0.13, 0.27, 2.06], "Si275": [-1.29, 1.22, 2.22], "O171": [1.86, -1.97, -1.1], "Al184": [1.91, 0.44, 2.2], "Si199": [-0.84, 0.75, -2.78], "Al174": [2.02, -0.32, -2.36], "O225": [-0.89, 2.17, -2.07], "Al208": [-1.96, 2.39, -0.73], "Si205": [-0.34, -2.4, 2.19], "O248": [-2.19, -0.18, -2.48], "Si169": [2.26, 2.4, 0.34], "O254": [-0.53, -3.03, -1.56]}}, "change of HSE06's formation energy in a cell of twice the area, eV": 0.0}], "charges_tried_and_not_held": {"HSE06": {"−1": "an electron lay in the stack's own empty states, wholly or in part"}, "r²SCAN": {"−1": "an electron lay in the stack's own empty states, wholly or in part"}}, "agreement_of_the_functionals": {"formation_energies_of_one_sign": "1 of 1"}, "run_times": ["r²SCAN relaxation in our DFT code (275 atoms): 123 s on 16 vCPUs (AMD EPYC).", "search of the defect's forms with the learned potential PET-MAD, 2 runs (275 atoms): 240 to 299 s each on 16 vCPUs (AMD EPYC).", "r²SCAN single point with a search for lower states in our DFT code (275 atoms): 134 s on 16 vCPUs (AMD EPYC).", "r²SCAN rough single points on the proposed forms in our DFT code (275 atoms): 142 s on 16 vCPUs (AMD EPYC 9755).", "r²SCAN relaxation in our DFT code, 4 runs (275 atoms): 12 to 24 s each on one H100.", "relaxations with a learned potential, and not DFT, 2 runs (275 atoms): 12 to 14 s each on one shared H100.", "r²SCAN single point with a search for lower states in our DFT code (275 atoms): 13 s on one H100.", "HSE06 relaxation in our DFT code (275 atoms): 426 s on 16 vCPUs (AMD EPYC).", "HSE06 single point with a search for lower states in our DFT code (275 atoms): 43 s on one H200.", "HSE06 relaxation in our DFT code, 3 runs (275 to 550 atoms): 16 to 49 s each on one H100.", "HSE06 single point with a search for lower states in our DFT code (275 atoms): 39 s on one H100.", "HISS single point with a search for lower states in our DFT code, 2 runs (275 atoms): 56 to 75 s each on one H100.", "TASK single point with a search for lower states in our DFT code (275 atoms): 13 s on one H100.", "TASK single point with a search for lower states in our DFT code (275 atoms): 131 s on 16 vCPUs (AMD EPYC).", "HSE06 relaxation in our DFT code (550 atoms): 34 s on one H200."]}